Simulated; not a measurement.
{"series": "Guests as interstitials at the Σ3 (111) twin boundary of CoSi (B20)", "what_changes": "the guest", "about": "These values are gathered from the members' own records, and the series may have further members that aren't given here. A pair of members is compared in the methods that have both. The methods disagree on it if two put it in opposite orders, each by more than any stated margin, and it's otherwise too close to tell if one is within that margin. Signs are counted likewise. A percentage is null where the mean size is within the margin. Agreement between methods doesn't show that they're right.", "quantities": [{"quantity": "segregation energy, in eV: the guest's lowest form at the boundary less its lowest in the bulk, so negative where it's bound", "methods_and_checks": [{"for": ["H as an interstitial", "C as an interstitial", "N as an interstitial", "O as an interstitial", "F as an interstitial"], "about": "A guest is kept to its named sort of site, in the bulk too, though it may prefer another. In our tests on 6 cases in conducting compounds, twice the area moved the lowest segregation energy by 0.03 eV on average (3% of the mean size, and at most 0.05 eV), and the change in the work of separation by 0.02 eV on average (2% of the mean size, and at most 0.03 eV). Harder searches on other potentials found a form over 0.05 eV lower, in the bulk or at the boundary, in 1 of 20 random cases, and on the faces in 1 of 20. The wider cells were of NiAl, RuAl and TiN, the searches were in those, ZrN and TaN, and neither had a silicide or an antisite. An added guest in a conducting compound has many forms. Too few measurements could be compared to pass or fail our segregation energies in conducting compounds. Against the only one, a loosely measured free energy in NiAl, r²SCAN bound the guest too strongly, by 438% of the measured size."}, {"for": ["B as an interstitial"], "about": "A guest is kept to its named sort of site, in the bulk too, though it may prefer another. In our tests on 6 cases in conducting compounds, twice the area moved the lowest segregation energy by 0.03 eV on average (3% of the mean size, and at most 0.05 eV), and the change in the work of separation by 0.02 eV on average (2% of the mean size, and at most 0.03 eV). Harder searches on other potentials found a form over 0.05 eV lower, in the bulk or at the boundary, in 1 of 20 random cases, and on the faces in 1 of 20. The wider cells were of NiAl, RuAl and TiN, the searches were in those, ZrN and TaN, and neither had a silicide or an antisite. An added guest in a conducting compound has many forms. The perfect crystal's energy, from which a segregation energy counts, is corrected to a cell of 432 sites, by r²SCAN's change there, in every method. Too few measurements could be compared to pass or fail our segregation energies in conducting compounds. Against the only one, a loosely measured free energy in NiAl, r²SCAN bound the guest too strongly, by 438% of the measured size."}], "members": [{"member": "H as an interstitial"}, {"member": "B as an interstitial"}, {"member": "C as an interstitial"}, {"member": "N as an interstitial"}, {"member": "O as an interstitial"}, {"member": "F as an interstitial"}]}, {"quantity": "change in the ideal work of separation, in eV for each guest, when the boundary is parted into two free faces, with the guest in its lowest form on or just under either face", "methods_and_checks": ["A guest is kept to its named sort of site, in the bulk too, though it may prefer another. In our tests on 6 cases in conducting compounds, twice the area moved the lowest segregation energy by 0.03 eV on average (3% of the mean size, and at most 0.05 eV), and the change in the work of separation by 0.02 eV on average (2% of the mean size, and at most 0.03 eV). Harder searches on other potentials found a form over 0.05 eV lower, in the bulk or at the boundary, in 1 of 20 random cases, and on the faces in 1 of 20. The wider cells were of NiAl, RuAl and TiN, the searches were in those, ZrN and TaN, and neither had a silicide or an antisite. An added guest in a conducting compound has many forms. Too few measurements could be compared to pass or fail our changes to cohesion in conducting compounds. r²SCAN had the right sign for 0 of 2 guests that mechanical tests find to strengthen NiAl's boundaries, or for 2 of 2 with the guest left where the cut finds it. No other compound was checked."], "members": [{"member": "H as an interstitial"}, {"member": "B as an interstitial"}, {"member": "C as an interstitial"}, {"member": "N as an interstitial"}, {"member": "O as an interstitial"}, {"member": "F as an interstitial"}]}]}